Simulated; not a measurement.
{"formula": "NiGa2Se4", "space_group": "P-3m1", "property": "orbital make-up of the electronic states", "method": {"name": "r²SCAN+rVV10, with Löwdin's projections of the states", "program": "our DFT code", "known_error": "In our tests on 61 crystals, our DFT code and VASP agreed within 0.05 eV on a centre and 1 point on a share nine times in ten, but another choice of orbitals often changes a share by 10 to 60% of itself, and typically moves a centre by 0.1 eV, or by 0.3 for an early metal's d and 0.7 for a metal's p."}, "notes": ["Our DFT code projects the states on free atoms' orbitals, made orthogonal by Löwdin's method, and our own script averages over energy, so counts and shares are approximate.", "A shell's centre is the mean energy of the middle 80% of its filled states, over all its element's atoms, and its marks are the means around their 10% and 90% points. Its count includes its share of the bonds, so a formally empty shell has one too.", "Energies are from the valence-band top, and states are counted down to −12 eV, or −17 for Ga 4s, Ga 4p and Se 4p. A shell may have gaps between its marks, so its centre is a mean and needn't be a level. Weight in a distant band can pull a mark far out, and the centre too.", "The shares of the highest filled and the lowest empty state are means over any states that are degenerate with them. Those within 0.3 eV can differ, since a flatter band nearby can outweigh that state.", "The rest of the states lies in shells that aren't named, such as most elements' outer s, or in no orbital, as between the atoms. Most metals' empty p shells aren't projected on, so their neighbours' counts and shares take in part of that weight.", "These states are calculated without spin–orbit coupling, which would split Se 4p.", "The remaining notes are on the crystal's structure and ground state.", "Without a U, the gap in r²SCAN+rVV10 of a compound with moments on an open d shell can be several times too narrow.", "r²SCAN+rVV10 can choose the wrong magnetic order, or give one to a crystal that really has none."], "caution": "The crystal's structure or ground state is in some doubt; see the notes after the results.", "values": {"filled_shells": {"Ni 3d": {"electrons_per_atom": 8.5, "centre_eV": -2.29, "lower_mark_eV": -4.2, "upper_mark_eV": -1.0}, "Ga 4s": {"electrons_per_atom": 1.1, "centre_eV": -7.9, "lower_mark_eV": -14.3, "upper_mark_eV": -4.4}, "Ga 4p": {"electrons_per_atom": 1.7, "centre_eV": null, "lower_mark_eV": null, "upper_mark_eV": -2.4}, "Se 4p": {"electrons_per_atom": 4.5, "centre_eV": -3.43, "lower_mark_eV": -6.4, "upper_mark_eV": -1.2}}, "shares_within_0.3_eV_of_the_valence_band_top_percent": {"Se 4p": 65, "Ni 3d": 27, "Ga 4p": 3, "Ga 4s": 1, "the rest": 4}, "shares_within_0.3_eV_of_the_conduction_band_bottom_percent": {"Ni 3d": 55, "Se 4p": 20, "Ga 4s": 11, "Ga 4p": 5, "the rest": 9}, "shares_of_the_highest_filled_state_percent": {"Se 4p": 68, "Ni 3d": 25, "Ga 4p": 3, "Ga 4s": 1, "the rest": 3}, "shares_of_the_lowest_empty_state_percent": {"Ga 4s": 44, "Se 4p": 17, "Ga 4p": 10, "Ni 3d": 2, "the rest": 27}}, "structure": {"cell": {"a": 3.787, "c": 12.687}, "sites": [["Ni", "1a", 0, 0, 0], ["Ga", "2d", "1/3", "2/3", 0.2818], ["Se", "2d", "1/3", "2/3", 0.0977], ["Se", "2d", "1/3", "2/3", 0.6296]], "relaxed_in": "r²SCAN+rVV10", "starting_structure": "a calculated one, made by putting other elements into a structure from the Materials Project or the Crystallography Open Database and relaxing it with the learned potential PET-OMat"}, "ground_state": {"method": "r²SCAN+rVV10", "program": "our DFT code", "energy_above_hull_meV_per_atom": 0, "magnetic_order": "antiferromagnetic"}, "notes_on_the_results": {"notes": ["Part of Ga 4p lies far down, among the s bands, which pull its lower mark down to −14.0 eV, and can pull its centre too, which comes out at −6.46 eV, so neither is given as a value.", "The remaining notes are on the crystal's structure and ground state.", "A non-collinear magnetic order, of which none was calculated, is likely to be lower.", "In its magnetic order, a distortion shifts atoms by up to 0.05 Å, which is averaged out in the structure that is given."]}, "run_times": {"this_property": ["Our DFT code, r²SCAN+rVV10 single point with density of states (28 atoms, 60 k-points, 360-point k-mesh for the density of states, spin-polarised): 2.9 min on 16 vCPUs (AMD EPYC)."]}}